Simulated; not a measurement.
{"material": "Cmcm YGe(001) on Fm-3m TiN(100)", "family": "joints between two conductors", "design": {"substrate": "TiN", "film": "YGe", "fit": 1}, "method": "One abrupt interface between two stoichiometric slabs in vacuum, at 0 K, with the film strained to the substrate. Indices are on the axes of each space group's standard setting. Each crystal was relaxed beforehand in r²SCAN+rVV10 in VASP. The learned potential PET-MAD ranked its faces and endings, and with D3 chose the arrangement, and but for magnetic metals and some other magnets set the film's thinning and inner displacements and each slab's far face, which DFT holds as they are. r²SCAN+rVV10 in our DFT code (PAW, 480 eV, dipole correction) relaxed up to 6 Å on each side of the interface, and the same atoms of each slab alone, for up to three pairs of endings. The values are those of the pair with the highest work of separation less the cost of its two cuts, which is the potential's less what the bare slabs gain in DFT.", "check_against_measurements": {"summary": "The works were compared with published values for 30 pairs. The 6 pairs of solid elements, whose values rest on estimated surface energies, were 0.27 J/m² off (root mean square), but the 24 of a metal on a carbide, nitride or boride, mostly measured as liquid drops and then raised by 28% (the median by which the solid metals' calculated surface energies exceed their liquids' measured surface tensions), were 1.3 J/m² too high on average, and their differences hardly beat predicting none (1.15 against 1.26 J/m²). The work functions of 41 faces, nearly all of elements, were 0.31 eV off, and 0.11 eV too low on average. Works between other compounds, and the distance, are unchecked. About a fifth of the library was added after this comparison: most of its magnets, ordered alloys and semimetals, every crystal of over 24 atoms, and those with Pr, Nd or a noble gas.", "properties": {"work of separation": {"bar": "missed, with an error in a change of 1.18 J/m², against a bar of 0.45 and 1.44 for predicting no change", "least_change_taken_as_resolved": "1.45 J/m²"}, "contact potential": {"bar": "missed, with an error in a change of 0.41 eV, against a bar of 0.30 and 0.82 for predicting no change", "least_change_taken_as_resolved": "0.45 eV"}}}, "warnings": ["Nothing tests how far the two crystals would react in time, or whether this interface could be grown. Other faces, endings or oxygen contents can give very different values."], "substrate": {"formula": "TiN", "space_group": "Fm-3m", "lattice_lengths_A": [4.233, 4.233, 4.233], "face": "(100)", "cells_in_the_ending": 1, "outer_planes_before_relaxing": "TiN, TiN at 2.1 Å", "on_the_relaxed_bare_face": "each element's outermost atom lies at a depth of 0.0 Å for N and 0.2 Å for Ti", "bare_work_function_eV": 2.82}, "film": {"formula": "YGe", "space_group": "Cmcm", "lattice_lengths_A": [4.276, 10.685, 3.942], "face": "(001)", "cells_in_the_ending": 1, "outer_planes_before_relaxing": "YGe, YGe at 2.0 Å", "on_the_relaxed_bare_face": "each element's outermost atom lies at a depth of 0.0 Å for Ge and 0.1 Å for Y", "note": "The lattice lengths are the unstrained crystal's, and the bare levels the strained film's.", "bare_work_function_eV": 3.19}, "fit": "4 cells of YGe(001) on 10 of TiN(100), with [100] along [001], in 89.6 Å² and 168 atoms; the film is strained by −1.0% and −1.0% in the plane and +0.9% along its normal", "values": {"work_of_separation_J_per_m2": 1.1, "shortest_distance_across_A": 2.45, "contact_potential_eV": 0.37}, "standard_errors": {}, "definitions": {"work_of_separation_J_per_m2": "The energy to part the interface into two relaxed slabs, with the film still strained.", "shortest_distance_across_A": "The shortest distance between an atom of the substrate and one of the film.", "contact_potential_eV": "The film's work function less the substrate's, on the bare faces that join."}, "search": ["the learned potential PET-MAD, with D3's dispersion, relaxed 32 placings, and has a work of separation of 1.24 J/m² for this one", "TiN ends, before relaxing and in one cell of its face, in TiN, TiN at 2.1 Å", "YGe ends, before relaxing and in one cell of its face, in YGe, YGe at 2.0 Å"], "other_endings": [], "bonding": "shortest distance across 2.45 Å (Y–N, the film's atom first); contacts within 1.17 times their covalent radii and 0.7 Å of both atoms' shortest: Y–N 3.3 per nm² at 2.45–2.57 Å, Ge–Ti 5.6 per nm² at 2.75–3.23 Å, Y–Ti 3.3 per nm² at 2.95–3.08 Å", "structure": {"cell_A": [[2.993, 2.993, 0.0], [-14.965, 14.965, 0.0], [0.0, 0.0, 38.4]], "symbols": "Ti N Ti N Ti N Ti N Ti N Ti N Ti N Ti N Ti N Ti N Ti N Ti N Ti N Ti N Ti N Ti N Ti N Ti N Ti N Ti N Ti N Ti N Ti N Ti N Ti N Ti N Ti N Ti N Ti N Ti N Ti N Ti N Ti N Ti N Ti N Ti N Ti N Ti N Ti N Ti N Ti N Ti N Ti N Ti N Ti N Ti N Ti N Ti N Ti N Ti N Ti N Ti N Ti N Ti N Ti N Ti N Ti N Ti N Ti N Ti N Y Ge Y Ge Y Ge Y Ge Y Ge Y Ge Y Ge Y Ge Y Ge Y Ge Y Ge Y Ge Y Ge Y Ge Y Ge Y Ge Y Ge Y Ge Y Ge Y Ge Y Ge Y Ge Y Ge Y Ge", "substrate_atoms": 120, "positions_from_the_learned_potential_A": [[-10.48, 13.47, 7.72], [-11.97, 11.97, 7.53], [-8.98, 14.96, 9.72], [-10.48, 13.47, 9.7], [-10.48, 13.47, 11.8], [-8.98, 14.96, 11.83], [-8.98, 14.97, 13.95], [-10.47, 13.47, 13.94], [-10.48, 13.47, 16.11], [-8.97, 14.96, 16.07], [-8.96, 14.94, 18.1], [-10.47, 13.47, 18.32], [-10.48, 16.46, 7.72], [-11.97, 14.96, 7.53], [-11.97, 14.96, 9.72], [-10.48, 16.46, 9.7], [-10.48, 16.46, 11.8], [-11.97, 14.96, 11.83], [-11.97, 14.96, 13.94], [-10.47, 16.46, 13.9], [-10.45, 16.44, 16.02], [-11.96, 14.96, 16.05], [-12.02, 15.02, 18.13], [-13.47, 13.48, 18.11], [-7.48, 10.47, 7.72], [-8.98, 8.98, 7.53], [-5.99, 11.97, 9.72], [-7.48, 10.47, 9.7], [-7.48, 10.47, 11.8], [-5.99, 11.97, 11.83], [-5.99, 11.97, 13.94], [-7.48, 10.47, 13.91], [-7.47, 10.46, 16.03], [-5.98, 11.97, 16.0], [-6.04, 12.03, 17.96], [-7.48, 10.48, 18.21], [-7.48, 13.47, 7.72], [-8.98, 11.97, 7.53], [-8.98, 11.97, 9.72], [-7.48, 13.47, 9.7], [-7.48, 13.47, 11.8], [-8.98, 11.97, 11.83], [-8.98, 11.97, 13.94], [-7.48, 13.47, 13.89], [-7.49, 13.48, 15.99], [-8.98, 11.97, 16.06], [-8.94, 11.94, 18.11], [-10.45, 10.45, 18.06], [-4.49, 7.48, 7.72], [-5.98, 5.99, 7.53], [-3.0, 8.98, 9.72], [-4.49, 7.48, 9.7], [-4.49, 7.48, 11.8], [-2.99, 8.98, 11.83], [-2.99, 8.98, 13.95], [-4.49, 7.48, 13.9], [-4.51, 7.5, 16.01], [-2.99, 8.98, 16.06], [-2.98, 8.97, 18.08], [-4.47, 7.46, 18.13], [-4.49, 10.47, 7.72], [-5.98, 8.98, 7.53], [-5.99, 8.98, 9.72], [-4.49, 10.47, 9.7], [-4.49, 10.47, 11.8], [-5.99, 8.98, 11.83], [-5.99, 8.98, 13.95], [-4.49, 10.47, 13.92], [-4.49, 10.47, 16.09], [-5.99, 8.98, 16.05], [-5.96, 8.95, 18.13], [-4.52, 10.5, 18.26], [-1.5, 4.49, 7.72], [-2.99, 2.99, 7.53], [-0.0, 5.98, 9.72], [-1.5, 4.49, 9.7], [-1.5, 4.49, 11.8], [-0.0, 5.98, 11.83], [-0.0, 5.99, 13.96], [-1.5, 4.49, 13.92], [-1.49, 4.48, 16.05], [-0.0, 5.99, 16.1], [-0.04, 6.02, 18.25], [-1.53, 4.52, 18.2], [-1.5, 7.48, 7.72], [-2.99, 5.99, 7.53], [-3.0, 5.98, 9.72], [-1.5, 7.48, 9.7], [-1.5, 7.48, 11.8], [-2.99, 5.98, 11.83], [-2.99, 5.98, 13.93], [-1.49, 7.48, 13.91], [-1.49, 7.47, 16.02], [-2.99, 5.99, 15.99], [-3.01, 6.0, 17.91], [-1.52, 7.51, 18.24], [-13.47, 16.46, 7.72], [-14.96, 14.96, 7.53], [2.99, 2.99, 9.72], [-13.47, 16.46, 9.7], [1.49, 1.5, 11.8], [-11.97, 17.96, 11.83], [-14.96, 14.96, 13.94], [1.5, 1.5, 13.9], [-13.46, 16.46, 16.0], [0.0, 0.0, 16.0], [-14.91, 14.92, 17.95], [1.49, 1.51, 18.12], [1.5, 4.49, 7.72], [0.0, 2.99, 7.53], [-0.0, 2.99, 9.72], [1.5, 4.49, 9.7], [1.49, 4.49, 11.8], [-0.0, 2.99, 11.83], [-0.01, 3.0, 13.96], [1.49, 4.49, 13.93], [1.47, 4.51, 16.09], [0.0, 2.99, 16.06], [0.0, 2.99, 18.04], [-1.45, 1.45, 18.32], [-10.61, 16.58, 30.82], [-8.36, 14.32, 30.87], [-10.41, 13.37, 28.85], [-12.48, 15.45, 28.85], [-10.59, 16.55, 26.82], [-8.52, 14.48, 26.81], [-10.44, 13.41, 24.85], [-12.52, 15.49, 24.88], [-10.64, 16.6, 22.88], [-8.53, 14.49, 22.85], [-10.49, 13.47, 20.76], [-12.57, 15.51, 20.93], [-3.13, 9.09, 30.82], [-0.88, 6.84, 30.87], [-2.92, 5.89, 28.85], [-5.0, 7.97, 28.85], [-3.11, 9.07, 26.82], [-1.04, 7.0, 26.81], [-2.97, 5.94, 24.86], [-5.04, 8.01, 24.84], [-3.12, 9.09, 22.84], [-1.08, 7.05, 22.86], [-2.82, 5.79, 20.85], [-5.07, 8.05, 20.82], [-0.89, 3.86, 30.82], [1.37, 1.6, 30.87], [2.31, 3.65, 28.85], [0.24, 5.73, 28.85], [-0.86, 3.83, 26.82], [1.21, 1.76, 26.81], [2.28, 3.68, 24.84], [0.21, 5.76, 24.91], [-0.88, 3.85, 22.94], [1.16, 1.81, 22.71], [2.13, 3.82, 20.77], [0.12, 5.85, 21.03], [-8.37, 11.34, 30.82], [-6.12, 9.08, 30.87], [-5.17, 11.13, 28.85], [-7.24, 13.21, 28.85], [-8.35, 11.32, 26.82], [-6.27, 9.24, 26.81], [-5.21, 11.18, 24.79], [-7.28, 13.24, 24.8], [-8.39, 11.36, 22.68], [-6.3, 9.27, 22.76], [-5.0, 10.97, 20.64], [-7.5, 13.47, 20.66]], "relaxed_positions_A": [[-10.48, 13.47, 7.72], [-11.97, 11.97, 7.53], [-8.98, 14.96, 9.72], [-10.48, 13.47, 9.7], [-10.48, 13.47, 11.8], [-8.98, 14.96, 11.83], [-8.97, 14.96, 13.95], [-10.48, 13.47, 13.92], [-10.48, 13.47, 16.07], [-8.98, 14.96, 16.07], [-8.94, 14.92, 18.13], [-10.48, 13.47, 18.3], [-10.48, 16.46, 7.72], [-11.97, 14.96, 7.53], [-11.97, 14.96, 9.72], [-10.48, 16.46, 9.7], [-10.48, 16.46, 11.8], [-11.97, 14.96, 11.83], [-11.98, 14.97, 13.94], [-10.47, 16.46, 13.9], [-10.44, 16.42, 16.01], [-11.97, 14.96, 16.05], [-12.03, 15.03, 18.12], [-13.47, 13.47, 18.11], [-7.48, 10.47, 7.72], [-8.98, 8.98, 7.53], [-5.99, 11.97, 9.72], [-7.48, 10.47, 9.7], [-7.48, 10.47, 11.8], [-5.99, 11.97, 11.83], [-5.99, 11.98, 13.94], [-7.48, 10.47, 13.9], [-7.46, 10.45, 16.02], [-5.99, 11.97, 16.02], [-6.05, 12.03, 17.99], [-7.48, 10.47, 18.2], [-7.48, 13.47, 7.72], [-8.98, 11.97, 7.53], [-8.98, 11.97, 9.72], [-7.48, 13.47, 9.7], [-7.48, 13.47, 11.8], [-8.98, 11.97, 11.83], [-8.98, 11.97, 13.94], [-7.49, 13.47, 13.89], [-7.5, 13.48, 15.98], [-8.98, 11.97, 16.07], [-8.94, 11.93, 18.13], [-10.46, 10.46, 18.04], [-4.49, 7.48, 7.72], [-5.98, 5.99, 7.53], [-3.0, 8.98, 9.72], [-4.49, 7.48, 9.7], [-4.49, 7.48, 11.8], [-2.99, 8.98, 11.83], [-2.99, 8.98, 13.95], [-4.49, 7.48, 13.89], [-4.52, 7.51, 16.0], [-2.99, 8.97, 16.07], [-2.97, 8.96, 18.09], [-4.48, 7.47, 18.11], [-4.49, 10.47, 7.72], [-5.98, 8.98, 7.53], [-5.99, 8.98, 9.72], [-4.49, 10.47, 9.7], [-4.49, 10.47, 11.8], [-5.99, 8.98, 11.83], [-5.98, 8.97, 13.95], [-4.49, 10.47, 13.92], [-4.5, 10.48, 16.05], [-5.99, 8.98, 16.06], [-5.95, 8.94, 18.13], [-4.52, 10.5, 18.24], [-1.5, 4.49, 7.72], [-2.99, 2.99, 7.53], [-0.0, 5.98, 9.72], [-1.5, 4.49, 9.7], [-1.5, 4.49, 11.8], [-0.0, 5.98, 11.83], [0.0, 5.98, 13.95], [-1.49, 4.48, 13.91], [-1.49, 4.48, 16.03], [-0.0, 5.99, 16.08], [-0.03, 6.02, 18.24], [-1.52, 4.51, 18.18], [-1.5, 7.48, 7.72], [-2.99, 5.99, 7.53], [-3.0, 5.98, 9.72], [-1.5, 7.48, 9.7], [-1.5, 7.48, 11.8], [-2.99, 5.98, 11.83], [-2.99, 5.99, 13.93], [-1.49, 7.48, 13.9], [-1.47, 7.46, 16.0], [-3.0, 5.99, 16.01], [-3.02, 6.01, 17.92], [-1.52, 7.5, 18.21], [-13.47, 16.46, 7.72], [-14.96, 14.96, 7.53], [2.99, 2.99, 9.72], [-13.47, 16.46, 9.7], [1.49, 1.5, 11.8], [-11.97, 17.96, 11.83], [-14.96, 14.96, 13.94], [1.49, 1.5, 13.89], [-13.46, 16.46, 15.99], [0.0, 0.0, 16.02], [-14.91, 14.92, 17.99], [1.49, 1.51, 18.07], [1.5, 4.49, 7.72], [0.0, 2.99, 7.53], [-0.0, 2.99, 9.72], [1.5, 4.49, 9.7], [1.49, 4.49, 11.8], [-0.0, 2.99, 11.83], [-0.0, 2.99, 13.96], [1.49, 4.49, 13.92], [1.47, 4.52, 16.06], [0.0, 2.99, 16.08], [0.01, 2.98, 18.07], [-1.46, 1.46, 18.33], [-10.67, 16.63, 30.81], [-8.42, 14.37, 30.85], [-10.47, 13.42, 28.83], [-12.54, 15.5, 28.83], [-10.65, 16.6, 26.81], [-8.58, 14.53, 26.79], [-10.46, 13.42, 24.82], [-12.52, 15.48, 24.85], [-10.66, 16.6, 22.84], [-8.55, 14.5, 22.81], [-10.52, 13.49, 20.74], [-12.62, 15.53, 20.87], [-3.19, 9.14, 30.81], [-0.94, 6.89, 30.85], [-2.98, 5.94, 28.83], [-5.06, 8.02, 28.83], [-3.17, 9.12, 26.81], [-1.1, 7.05, 26.79], [-2.99, 5.95, 24.84], [-5.05, 8.01, 24.81], [-3.13, 9.09, 22.8], [-1.09, 7.03, 22.86], [-2.84, 5.79, 20.86], [-5.08, 8.05, 20.79], [-0.95, 3.91, 30.81], [1.3, 1.65, 30.85], [2.25, 3.7, 28.83], [0.18, 5.78, 28.83], [-0.93, 3.88, 26.81], [1.15, 1.81, 26.79], [2.26, 3.69, 24.81], [0.2, 5.75, 24.88], [-0.9, 3.85, 22.91], [1.16, 1.8, 22.71], [2.08, 3.87, 20.77], [0.08, 5.87, 20.99], [-8.43, 11.39, 30.81], [-6.18, 9.13, 30.85], [-5.23, 11.18, 28.83], [-7.31, 13.26, 28.83], [-8.41, 11.37, 26.81], [-6.34, 9.29, 26.79], [-5.23, 11.19, 24.78], [-7.28, 13.23, 24.73], [-8.4, 11.36, 22.64], [-6.3, 9.26, 22.75], [-4.99, 10.95, 20.63], [-7.54, 13.5, 20.58]], "largest_force_eV_per_A": 0.06}, "run_times": ["structure search with the learned potential PET-MAD and D3 (168 atoms): 222 s on 16 vCPUs (AMD EPYC).", "r²SCAN+rVV10 relaxation of a slab in our DFT code, 3 runs (48 to 168 atoms): 77 to 798 s each on 16 vCPUs (AMD EPYC).", "r²SCAN+rVV10 single point of a slab in our DFT code (168 atoms): 158 s on 60 vCPUs (AMD EPYC).", "r²SCAN+rVV10 single point of a slab in our DFT code, 2 runs (48 to 120 atoms): 33 to 98 s each on 16 vCPUs (AMD EPYC)."]}